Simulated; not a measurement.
{"formula": "C4H14Na2O9S4", "space_group": "Pc", "property": "point defect", "of": {"defect": "O vacancy", "site": ["O", "2a", 0.2246, 0.2009, 0.6423]}, "method": {"name": "r²SCAN+rVV10 supercell at one k-point, searched from several starting structures in PBEsol, corrected for its size, and set against HSE06's band edges", "program": "VASP 6.6.1, with our DFT code for the band edges and the permittivity, and pydefect 0.10.1 for the correction", "known_error": "Seven anion vacancies' levels were 0.6 eV from measured ones on average; formation energies were 0.5 eV off for Schottky and Frenkel pairs, nearly all in halides, and a like calculation of neutral oxygen vacancies was 0.8 eV off."}, "notes": ["The remaining notes are on the crystal's structure and ground state.", "The gap in r²SCAN+rVV10 is typically 20 to 30% too narrow, by our tests."], "caution": "Some of these results are doubtful; see the notes after them.", "structure": {"cell": {"a": 11.183, "b": 10.583, "c": 5.689, "beta": 95.68}, "sites": [["Na", "2a", 0, 0.0927, 0], ["Na", "2a", 0.0301, 0.4079, 0.2372], ["H", "2a", 0.1666, 0.0958, 0.423], ["H", "2a", 0.1986, 0.0288, 0.7977], ["H", "2a", 0.2842, 0.2978, 0.2698], ["H", "2a", 0.2988, 0.4725, 0.9675], ["H", "2a", 0.3899, 0.3715, 0.8086], ["H", "2a", 0.4302, 0.3583, 0.2588], ["H", "2a", 0.5759, 0.4779, 0.7419], ["H", "2a", 0.644, 0.3924, 0.5825], ["H", "2a", 0.6354, 0.1191, 0.4075], ["H", "2a", 0.6497, 0.3116, 0.1391], ["H", "2a", 0.7312, 0.0359, 0.2295], ["H", "2a", 0.7359, 0.2204, 0.959], ["H", "2a", 0.8304, 0.5265, 0.9382], ["H", "2a", 0.8595, 0.4015, 0.8101], ["C", "2a", 0.3199, 0.3743, 0.9297], ["C", "2a", 0.3581, 0.3058, 0.1586], ["C", "2a", 0.667, 0.2153, 0.0823], ["C", "2a", 0.7058, 0.1292, 0.2885], ["O", "2a", 0.104, 0.2812, 0.9448], ["O", "2a", 0.1416, 0.4136, 0.6092], ["O", "2a", 0.135, 0.0323, 0.3095], ["O", "2a", 0.2246, 0.2009, 0.6423], ["O", "2a", 0.5863, 0.4612, 0.5771], ["O", "2a", 0.7923, 0.3056, 0.5726], ["O", "2a", 0.8766, 0.0937, 0.6319], ["O", "2a", 0.8917, 0.463, 0.9264], ["O", "2a", 0.9231, 0.2195, 0.2937], ["S", "2a", 0.1875, 0.3119, 0.77], ["S", "2a", 0.4076, 0.1425, 0.1304], ["S", "2a", 0.5351, 0.1565, 0.901], ["S", "2a", 0.8346, 0.1906, 0.4586]], "relaxed_in": "r²SCAN+rVV10", "starting_structure": "a measured one from the Crystallography Open Database"}, "values": {"stable_charges": null, "transition_levels": null, "formation_energy_with_fermi_level_at_valence_band_top_eV": null, "formation_energy_with_fermi_level_in_mid_gap_eV": null}, "ground_state": {"method": "r²SCAN+rVV10", "program": "our DFT code", "energy_above_hull_meV_per_atom": 80, "magnetic_order": "none"}, "notes_on_the_results": {"notes": ["Charges from +2 to −2 were calculated, in a supercell of 132 atoms whose images lie 11.4 Å apart. There, at one mean-value k-point, away from Γ, VASP relaxed 15 defect structures with PBEsol, and then, with r²SCAN+rVV10, the best at each charge that the defect held. A relaxation stops, often at its first step in the second functional, once it is predicted to gain under 4 meV more in the first or 8 meV in the second, and that gain is counted. One that runs out of steps may have up to 50 meV left. The size correction (after Kumagai and Oba) uses a static permittivity of 3.8 to 4.5 by axis. Of three sites it is on the one that is lowest at a charge of 0, by 0.22 and 0.43 eV in PBEsol. Its other charges were started only there, and on another site its levels may differ. Of the nine sites that O has, only three were calculated.", "The band edges are HSE06's, by our DFT code, 5.4 eV apart. Aligned by the mean electrostatic potential, HSE06's valence-band top lies 0.51 eV below r²SCAN+rVV10's, and its conduction-band bottom 0.46 eV above r²SCAN+rVV10's, whose gap is 4.38 eV with the supercell's settings. Unless it is said below, a deep level stays put while those edges move, so its depth changes by that edge's shift.", "The defect's levels aren't settled, since at a charge of +2, +1, −1 and −2 a run didn't finish or didn't settle.", "The study goes on without counting those runs of the defect, so none of the numbers below is settled. That leaves no calculated state at a charge of +2, −1 and −2, though one there may be stable. It may lie far lower, so any formation energy below may be far too high, and any charge beyond those that were calculated is a guess. As the Fermi level rises through the gap, the defect's charge goes from +1 to 0. (+1/0) lies 0.29 eV above the valence-band top and 5.06 eV below the conduction-band bottom.", "At a charge of 0, its nearest S (at first 1.46 Å away) moves about 0.2 Å inwards, and its nearest H (at first 1.75 Å away) moves about 0.2 Å inwards. At a charge of +1, with one unpaired electron and 75% of the atoms' spin on two O, two S and one C, its nearest S (at first 1.46 Å away) moves about 0.05 Å inwards, and its nearest H (at first 1.75 Å away) moves by under 0.05 Å on average.", "Formation energy, not settled: 0.67 eV with the Fermi level in mid-gap (0.38 eV at the valence-band top and 0.67 eV at the conduction-band bottom), with a chemical potential, counted from the element at 0 K, of −2.38 eV for O, in equilibrium with solid H₂O from the Materials Project, solid Na₂SO₄ from the Materials Project and solid Na₂S·9H₂O. By these energies the crystal can't form from H₂ and O₂ at 1000 K and 1 bar (−0.71 eV for H and −1.10 eV for O), so, of the growths that its competing phases allow, the one that needs the least of those gases is taken, whether or not it is the best. These energies put the crystal 80 meV per atom above its competing phases of other formulas, so it is taken as level with them, which narrows the chemical potentials' range or fixes them.", "At a charge of +1 the defect can capture an electron from the conduction-band bottom, which frees 5.06 eV. Its luminescence isn't settled, since its levels aren't, so these numbers are only for information. The atoms then move, by 3.4 amu^½ Å in mass-weighted distance, and give 0.64 eV to phonons, so the emission peaks at 4.41 eV. Of that relaxation, 0.27 eV is the correction for the cell's size, mostly for the ions' polarisation beyond it. The motion and its forces are only those within the cell. By the forces that set off that motion, the phonons' mean energy is 83 meV, and so the Huang–Rhys factor is 7.7. That makes the band 0.55 eV wide at half its height in the cold, and 0.57 eV at 300 K. The two states' parabolas cross 7.6 eV up, which is the classical barrier to capture without light. Any error in HSE06's gap passes into these energies.", "At a charge of +2, +1, −1 and −2 at least one starting structure didn't settle, or rearranged the whole cell, and is left out. (+1/0) lies inside r²SCAN+rVV10's own valence band, and is in the gap only if it really stays put while that edge moves to HSE06's."]}, "run_times": {"this_property": ["Our DFT code, r²SCAN single point, 2 runs (66 atoms): 14 s (16 k-points) and 45 s (72 k-points) on 16 vCPUs (AMD EPYC).", "Our DFT code, r²SCAN single point with band energies, 4 runs (66 atoms): from 21 s (16 k-points, bands at 10 k-points) to 49 s (16 k-points, bands at 69 k-points) on 16 vCPUs (AMD EPYC), summing to 2.1 min.", "Our DFT code, HSE06 single point with band energies (66 atoms, 8 k-points, bands at 3 k-points): 3.1 min on 32 vCPUs (AMD EPYC).", "Our DFT code, r²SCAN DFPT Γ-point phonons, permittivity and Born charges with their ground state (66 atoms, 16 k-points, further k-points of its own for the field's response): 4.5 min on 16 vCPUs (AMD EPYC).", "pydefect, finite-size charge corrections, 3 runs: 2 to 3 s each on 4 vCPUs, summing to 8 s.", "Its runs, timed or not, include those on the perfect crystal, and any on an element, but not those behind its hull of competing phases."]}}